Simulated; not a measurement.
{"property": "capture of carriers at a defect's level", "host": "4H-SiC", "formula": "SiC", "space_group": "P6_3mc", "defect": "Be on a site of C", "symbol": "Be_C", "level": "(+1/0)", "lies_on": "the quasi-cubic site of C", "series": ["Capture at the levels of Be_C in 4H-SiC", "Capture at the (+1/0) level of Be_C in 4H-SiC, alone and with a neighbouring defect", "Capture at the (+1/0) level of defects on a site of C in 4H-SiC", "Capture at the (+1/0) level of Be on a group-IV site, in several hosts"], "method": "Every value is calculated by DFT, and not measured, in our plane-wave PAW DFT code. Each is under its method's name: the screened hybrid HSE06; DD-r²SCAN, which is r²SCAN with a share of 1/ε∞ = 0.151 of unscreened exact exchange; the middle-range hybrid HISS; or plain r²SCAN, whose gap is too narrow. The cell has 160 sites, on r²SCAN's lattice, with a shifted 2×2×2 k-mesh and smooth cutoffs centred on 390 eV (HSE06, DD-r²SCAN, HISS and r²SCAN). Each charge's start came from a search of many sites, shapes and spins in r²SCAN and HSE06. HSE06 relaxed those starts. To find two states that a downhill path joins, one charge's structure is then given the other charge and relaxed. Each method relaxed both states at those spins, and followed each along the line through the minima, with closed shells kept unpolarised. Lower electronic states were searched for at both minima's structures, and not at the other points. The points take a looser SCF tolerance than the default, which moved a test's energy by under 0.2 meV. Where the carrier leaves its orbital on the defect, the difference of the two curves is extended as a straight line. Levels have Kumagai and Oba's correction (Phys. Rev. B 89, 195205), and count from that method's own band edges. The ions beyond the cell are added, as a second vibration that a point charge displaces, to the relaxation energies, Huang–Rhys factors, light, barriers and cross-sections. Cross-sections follow Alkauskas, Yan and Van de Walle (Phys. Rev. B 90, 075202), on each method's anharmonic curves. All take HSE06's electron–phonon coupling with the bands within 26 meV of the edge, uncorrected for the cell's charge, and a point charge's Sommerfeld factor at HSE06's harmonic mean mass. That analysis is by our own code. There is no spin–orbit coupling, dispersion term, vibrational entropy or narrowing of the gap by vibrations.", "lab_check": {"result": "This kind missed most of the marks that were set before it was compared with measurements. Only its levels passed. The figures are HSE06's, mostly for Si, Ge and GaN, and no gate oxide or silicon nitride was checked.", "levels": "Passed in HSE06 and DD-r²SCAN, and missed in the other two. 55 of 57 were found, and missed by 0.13 eV on average (10% of the gap), and by up to 0.67. DD-r²SCAN's missed by 0.13, HISS's by 0.18 and r²SCAN's by 0.28. Differences within a host missed by 0.14 eV, which is 90% of their mean size, though those over 0.2 eV had the right sign in 93% of pairs. The only three in oxides (Ga₂O₃ and ZnO) were all about 0.4 eV too shallow (34 to 71% of their depth). HSE06's gaps of GaN and AlN are 8% too narrow, and the other hybrids' 5 to 16% too wide. Oxides' gaps may be further off.", "relaxation_energies": "Missed. 20 were too large by 0.17 eV on average (53% of the measured mean), as an offset and not a factor, and the other hybrids' were larger still. In GaN about 0.07 eV of that comes from how the measured ones are defined. Changes within a host were good to 28%, and those over 0.1 eV had the right sign in 96% of pairs. Ten phonon energies were 37% too low, largely as they leave out the ions beyond the cell.", "light": "Missed. All 16 energies were too low, by 0.45 eV on average (17%; DD-r²SCAN's missed by 12% and HISS's by 11%) and by up to 1.3 in ZnO, though changes over 0.2 eV within a host all had the right sign. Ten widths in GaN were within 11% on average, but their order was unreliable.", "cross_sections": "Missed badly. 30 of 44 got a value. The 16 that release under three times their relaxation energy were off by a median factor of 10, and by up to 10⁵. The other 14 were off by a median factor of about 6,000, and by up to 10¹⁰ or more, nearly all too low, as were all 7 at attractive centres.", "barriers": "Missed. The cross-sections' own had a value for only 11, which missed by 0.02 eV on average, or as much as their size. Of the 16 classical barriers on the curves, 8 were under 0.1 eV, and the rest were 0.12 to 2.3 eV. So a high barrier or a small cross-section here doesn't show that the real capture is slow."}, "known_error": "A random sample, of 69 levels of 25 defects, was repeated in HSE06 in a cell about twice as large, at one k-point. In gaps over 2 eV the levels moved by 0.3% of the gap on average, the relaxation energies by 1.5% of their mean and the barriers by 5% of theirs. In narrower gaps those were 1.3%, 7% and 27%, the last mostly in a few cases. Cross-sections typically moved under twofold, but at worst by over 10⁵ (in Ge). By the later, fuller set of those repeats, about one in nine distances between the minima, and one in seven Huang–Rhys factors, moved by 10% or more. Searching 26 crossings in all coordinates changed their barriers by about 20% of their mean, and lowered 5 by over 0.1 eV. In a small cell, VASP's HSE06 repeated 172 sums of the two relaxation energies to 0.3% of their mean in the wider gaps, and to 0.5% in the narrower. In one more it ended in another electronic state, and was 55% higher. A barrier that rests on an extended curve is rough. Searching 47 defects again, with three times the random moves, found a state that was over 0.1 eV lower at 5 of their 154 stable charges (3%), all in oxides.", "definitions": "Q is the mass-weighted distance along the straight line from the higher charge's minimum (x = 0) to the lower's (x = 1). A charge's relaxation energy is its energy at the other's structure above its own minimum. Its phonon energy is from the cell's curvature along Q about that minimum, and its Huang–Rhys factor counts the phonons in its relaxation. A barrier on the curves is the least classical energy at which the two states meet, with the carrier at its band's edge. Tunnelling or a crossing off the line can make a real activation energy far lower, and a repulsive centre's field adds to it. Marcus's is (released − λ)²/4λ, for the mean relaxation energy λ, where the two are within twofold. A capture is inverted if it releases more than the final charge's relaxation energy. Light's energies are vertical ones, between the level and that band's edge. They're given where they lie in the gap and both charges keep the carrier on the defect, and don't show that it glows. A width is at half height, for a Gaussian. It takes one vibration along the line for all those in the cell, and so is narrower than they would give wherever soft and stiff ones both take part. A cross-section is for direct capture by many phonons alone, into one final structure, and is the coefficient over √(3kT/m), with the density-of-states mass. It leaves out capture through excited or hydrogen-like states, other vibrations, Auger capture and light, so a real one can be far larger. The carrier is taken to be in its band, though many oxides trap holes by themselves. A host's atom between the sites, with an empty site beside it, has sometimes just swung aside by about 1 Å, with its bonds whole. A small v is a vacancy.", "notes_with_values_in_HSE06_unless_they_name_another_method": ["Some of these results are doubtful; see the notes after them."], "band_gap_eV": {"HSE06": 3.14, "DD-r²SCAN": 3.5, "HISS": 3.68, "r²SCAN": 2.61}, "level_above_valence_band_eV": {"HSE06": 1.12, "DD-r²SCAN": 1.25, "HISS": 1.42, "r²SCAN": 0.75}, "distance_between_the_minima_u½Å": {"HSE06": 1.1, "DD-r²SCAN": 1.17, "HISS": 0.97, "r²SCAN": 1.1}, "longest_move_of_an_atom_Å": {"HSE06": 0.12, "DD-r²SCAN": 0.13, "HISS": 0.11, "r²SCAN": 0.12}, "part_of_each_relaxation_energy_from_ions_beyond_the_cell_eV": 0.09, "states": [{"charge": 1, "net_spin_μB": 3, "structure_in_HSE06": "One Be lies on a 4-fold site of C, with 4 Si at 2.10 to 2.11 Å.", "relaxation_energy_eV": {"HSE06": 0.45, "DD-r²SCAN": 0.47, "HISS": 0.49, "r²SCAN": 0.41}, "phonon_energy_meV": {"HSE06": 50, "DD-r²SCAN": 49, "HISS": 59, "r²SCAN": 47}, "Huang_Rhys_factor": {"HSE06": 8.0, "DD-r²SCAN": 8.6, "HISS": 7.5, "r²SCAN": 7.4}}, {"charge": 0, "net_spin_μB": 2, "structure_in_HSE06": "One Be lies on a 4-fold site of C, with 4 Si at 2.01 to 2.08 Å.", "relaxation_energy_eV": {"HSE06": 0.46, "DD-r²SCAN": 0.48, "HISS": 0.52, "r²SCAN": 0.42}, "phonon_energy_meV": {"HSE06": 52, "DD-r²SCAN": 49, "HISS": 64, "r²SCAN": 48}, "Huang_Rhys_factor": {"HSE06": 8.0, "DD-r²SCAN": 8.6, "HISS": 7.5, "r²SCAN": 7.6}}], "electron_capture": {"reaction": "Be_C(+1) + e⁻ → Be_C(0)", "centre": "attractive", "energy_released_eV": {"HSE06": 2.02, "DD-r²SCAN": 2.25, "HISS": 2.26, "r²SCAN": 1.86}, "barrier_rests_on_an_extended_curve_in": "HSE06, DD-r²SCAN, HISS and r²SCAN", "Marcus's_barrier_eV": {"HSE06": 1.34, "DD-r²SCAN": 1.67, "HISS": 1.52, "r²SCAN": 1.26}, "emitted_light_eV": {"HSE06": 1.56, "DD-r²SCAN": 1.78, "HISS": 1.74, "r²SCAN": 1.44}, "its_width_at_0_K_eV": {"HSE06": 0.39, "DD-r²SCAN": 0.39, "HISS": 0.45, "r²SCAN": 0.38}, "absorbed_light_that_frees_the_carrier_eV": {"HSE06": 2.48, "DD-r²SCAN": 2.72, "HISS": 2.75, "r²SCAN": 2.27}, "doubts_on_the_cross_section": "In HSE06 the capture releases over three times its relaxation energy, where one vibration gives far too little, and other routes usually take over. An attractive centre often captures much faster through its hydrogen-like states.", "direct_multiphonon_cross_section_at_300_K_cm²": {"HSE06": 2e-23, "DD-r²SCAN": "under 1e-24", "HISS": 1.7e-23, "r²SCAN": 1.6e-22}, "in_HSE06": {"coupling_eV_per_u½Å": 0.013, "coupling_taken_at": "Be_C(0)", "Sommerfeld_factor_at_300_K": 9.5, "coefficient_at_300_K_cm³_per_s": 3.9e-16, "cross_section_cm²": {"150 K": 1.1e-23, "450 K": 7.4e-23}, "its_activation_energy_near_300_K_eV": 0.06}}, "hole_capture": {"reaction": "Be_C(0) + h⁺ → Be_C(+1)", "centre": "neutral", "energy_released_eV": {"HSE06": 1.12, "DD-r²SCAN": 1.25, "HISS": 1.42, "r²SCAN": 0.75}, "barrier_rests_on_an_extended_curve_in": "DD-r²SCAN", "barrier_on_the_curves_eV": {"r²SCAN": 0.08}, "Marcus's_barrier_eV": {"HSE06": 0.24, "DD-r²SCAN": 0.32, "HISS": 0.42, "r²SCAN": 0.07}, "emitted_light_eV": {"HSE06": 0.67, "DD-r²SCAN": 0.78, "HISS": 0.93, "r²SCAN": 0.34}, "its_width_at_0_K_eV": {"HSE06": 0.4, "DD-r²SCAN": 0.4, "HISS": 0.43}, "absorbed_light_that_frees_the_carrier_eV": {"HSE06": 1.58, "DD-r²SCAN": 1.73, "HISS": 1.94, "r²SCAN": 1.17}, "direct_multiphonon_cross_section_at_300_K_cm²": {"HSE06": 2.5e-17, "DD-r²SCAN": 6.9e-18, "HISS": 1.7e-18, "r²SCAN": 3.2e-16}, "its_range_among_the_hybrids_in_decades": 1.2, "in_HSE06": {"coupling_eV_per_u½Å": 0.058, "coupling_taken_at": "Be_C(0)", "Sommerfeld_factor_at_300_K": 1.0, "coefficient_at_300_K_cm³_per_s": 2.3e-10, "cross_section_cm²": {"150 K": 2e-17, "450 K": 4e-17}, "its_activation_energy_near_300_K_eV": 0.02}}, "agreement_between_methods": {"the_level_lies": {"in the gap's lower half": "HSE06, DD-r²SCAN, HISS and r²SCAN"}, "the_lower_barrier_on_the_curves_is": {"the hole's": "HSE06, DD-r²SCAN, HISS and r²SCAN"}, "the_electron's_capture_is": {"inverted": "HSE06, DD-r²SCAN, HISS and r²SCAN"}, "the_hole's_capture_is": {"inverted": "HSE06, DD-r²SCAN, HISS and r²SCAN"}, "range_of_λ_among_the_hybrids_as_percent_of_its_mean": 10}, "atoms_in_HSE06": {"orbital_that_takes_the_carrier": "By Löwdin's projections at x = 0.5 and one k-point, which can make like atoms differ, it has 26% on Si4 (mostly p), 13% on Si2 (mostly p), 10% on Be1 (mostly p) and 8% on Si1 (mostly p), and 5% on the half of the atoms that is furthest from the defect.", "bonds_and_near_distances_that_change_most_Å_from_+1_to_0": ["Si4–Be1 2.107 → 2.010", "Si2–Be1 2.102 → 2.039", "Si4–C1 1.853 → 1.911", "Si1–Be1 2.102 → 2.056", "Si2–C2 1.864 → 1.903", "Si1–C3 1.864 → 1.896"], "columns": "atom | place at x = 0, in Å from the defect's middle | move to x = 1, in Å | moments at x = 0 and 1, in μB | Bader charges likewise", "nearest_atoms": ["Be1 | 0.00 0.00 0.00 | 0.04 0.00 -0.01 | 0.56 0.36 | 1.28 1.29", "Si2 | 1.71 -0.98 0.74 | -0.03 0.06 0.04 | 0.29 0.21 | 1.87 1.74", "Si3 | -1.71 -0.98 0.74 | 0.03 0.02 -0.06 | 0.29 0.26 | 1.87 1.88", "Si4 | 0.00 0.00 -2.11 | -0.07 -0.03 0.10 | 0.32 0.14 | 1.95 1.63", "C1 | 1.57 0.91 -2.51 | -0.03 -0.02 0.01 | 0.06 0.05 | -2.83 -2.82", "C2 | 1.56 -2.70 0.04 | 0.00 0.03 0.01 | 0.06 0.06 | -2.83 -2.82", "C3 | -1.56 2.69 0.04 | 0.02 -0.02 0.01 | 0.06 0.06 | -2.83 -2.82"]}, "curves_in_HSE06": {"columns": "x | Q in u½Å | the cell's energy in eV above its own minimum, of Be_C(+1) | of Be_C(0). Brackets mark a point that the curve leaves out, as one charge's electrons are changing their state there or before it, and a dash one that wasn't obtained.", "points": ["-2.72 | -2.99 | 2.589 | –", "-1.98 | -2.18 | 1.394 | –", "-1.29 | -1.42 | 0.596 | –", "-0.62 | -0.68 | 0.139 | (0.711)", "0.00 | 0.00 | 0.000 | 0.375", "0.25 | 0.28 | 0.023 | 0.213", "0.50 | 0.55 | 0.091 | 0.095", "0.75 | 0.83 | 0.205 | 0.024", "1.00 | 1.10 | 0.364 | 0.000", "1.60 | 1.77 | 0.927 | 0.143", "2.23 | 2.46 | 1.756 | 0.604", "2.87 | 3.17 | (2.748) | 1.401", "3.55 | 3.91 | – | 2.599"]}, "host_crystal": {"primitive_cell_Å": ["3.0779 0.0000 0.0000", "-1.5390 2.6655 0.0000", "0.0000 0.0000 10.0772"], "supercell_matrix": [[0, 4, 0], [2, -1, -1], [-5, -2, 0]], "nearest_image_Å": 12.3, "means_over_directions_in_r²SCAN": {"optical_permittivity": 6.64, "static_permittivity": 10.0, "mean_longitudinal_optical_phonon_meV": 121}, "masses_of_one_band_and_valley_in_HSE06": {"electron": {"density_of_states": 0.35, "harmonic_mean": 0.34}, "hole": {"density_of_states": 1.6, "harmonic_mean": 0.68}}}, "notes_on_the_results": {"notes_with_values_in_HSE06_unless_they_name_another_method": ["Be_C(+1) is never the lowest charge (a negative U), by at least 0.02 eV: +2 and 0 are equal at 1.14 eV from the valence band's edge.", "The search for starts, in HSE06 or r²SCAN, met a state a little under its own lowest Be_C(0), at this charge or another, in which the host had rearranged further or another defect had formed. That state wasn't taken as a start.", "In the search for starts Be_C(0) had another spin within 0.1 eV, so its spin is undecided."]}, "run_times": ["HSE06 relaxation and search for lower electronic states in our DFT code, 3 runs (160 atoms): 26 to 58 s each on one H200.", "HSE06 in our DFT code: both charges' relaxations, the points of both curves, and the searches for lower electronic states (160 atoms): 236 s on one H200.", "HSE06 relaxation of the perfect supercell, and band edges in the primitive cell, in our DFT code (160 atoms): 12 s on one H200.", "HSE06 electron–phonon couplings with the band edges in our DFT code (160 atoms): 69 s on one H200.", "DD-r²SCAN in our DFT code: both charges' relaxations, the points of both curves, and the searches for lower electronic states (160 atoms): 282 s on one H200.", "DD-r²SCAN relaxation of the perfect supercell, and band edges in the primitive cell, in our DFT code (160 atoms): 15 s on one H100.", "HISS in our DFT code: both charges' relaxations, the points of both curves, and the searches for lower electronic states (160 atoms): 244 s on one H200.", "HISS relaxation of the perfect supercell, and band edges in the primitive cell, in our DFT code (160 atoms): 33 s on one H200.", "r²SCAN in our DFT code: both charges' relaxations, the points of both curves, and the searches for lower electronic states (160 atoms): 805 s on 32 vCPUs (AMD EPYC).", "r²SCAN relaxation of the perfect supercell, and band edges in the primitive cell, in our DFT code (160 atoms): 17 s on 32 vCPUs (AMD EPYC)."]}